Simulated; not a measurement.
{"material": "amorphous Mg₀.₇Hf₀.₃O₀.₉₅N₀.₂₄ on Si", "family": "amorphous insulators on silicon, germanium and other cubic channels", "design": {"channel": "Si", "host": "Mg", "guest": "Hf", "share": 0.3, "nitrogen": 0.2}, "what": "one periodic stack of amorphous Mg₀.₇Hf₀.₃O₀.₉₅N₀.₂₄ and Si(001), with two interfaces", "formula": "Hf19Mg44N18O71Si88", "method": "A stack is periodic, with two abrupt interfaces on Si(001), and has no native oxide, interlayer, hydrogen or fixed charge. The insulator has just enough extra anions to take the electrons of the faces' cut bonds. The insulator was melted and quenched between the faces by the learned potential PET-MAD, with every mass set to 25 u, under restraints that keep the channel whole, its back bonds free of anions, the anions apart and the film unpolarised. Then r²SCAN relaxed it for up to about eight steps at one k-point, with the channel's inner planes held, and lined up the two sides by the potentials at their atoms. The insulator's edges are medians over 6 cells of the glass alone, which PET-MAD quenched and r²SCAN relaxed. They are from PBE0 with 1/ε∞ of exact exchange, in one snapshot of PET-MAD's zero-point and 300 K vibrations. The channel's edges are HSE06's at r²SCAN's lattice, with the valence edge raised as spin–orbit coupling raises r²SCAN's. The code is our DFT code, but for the channel's lattice and spin–orbit shift and the glass's ε∞, which are VASP's.", "check_against_measurements": {"summary": "This method failed its check, against internal photoemission from one group on 12 channels and photoemission from seven groups on silicon. Between channels, a change in the insulator's conduction edge over the channel's valence edge was 0.68 eV off (root mean square), where 0.5 was allowed and predicting no change gives 0.70. A change of insulator was 0.69 eV off for electrons, against 0.64, and 0.87 for holes, against 0.92. Without silica, both were about twice as far off as predicting no change. Against internal photoemission, the conduction edges of insulators other than silica lay 0.5 eV too low on silicon, on average, and 0.5 eV too high on germanium. Barriers for holes were 0.7 eV too high on average, and Al₂O₃'s and HfO₂'s on silicon 0.9 to 2.3 eV too high. Nine of the alloy channels weren't compared, SiGe among them. The channel's gap, which the barrier for electrons subtracts, is unchecked, as are the density, the permittivity and the bonds.", "properties": {}}, "caveats": ["The potential feels no long-range field, and it sets where the ions near the interface end up, and so the interface's dipole. Melting eight pairs again in r²SCAN moved their mean barriers by up to 0.7 eV, and the standard errors leave that out.", "A stack has a gap if r²SCAN gives it over 0.3 eV at its one k-point. The others are averaged in, and the mean is unsound if they are the majority.", "By our own rule, a cell is partly crystallised if its cations' strongest Bragg peak is over half a perfect crystal's. Glassy ones have 0.15 to 0.4 of it, and some lie between.", "The hybrid's gaps of these glasses can miss those of real films by about 2 eV either way. Silica's is 9.9 eV against a measured 8.9 (Afanas'ev and Stesmans, 2000)."], "against_photoemission": "This very pair wasn't compared. In the check's MgO on Si, the insulator's conduction edge over the channel's valence edge is 0.80 eV below one group's measured value, and the barrier for holes is 0.31 eV above what follows from that group's gap of the insulator. Nitrogen moves the valence edge, and this design may miss by another amount.", "this_stack": {"electron_barrier_ev": 1.253, "hole_barrier_ev": 2.272, "r2scan_gap_at_one_k_point_ev": 0.987}, "mean_of_all_stacks": {"electron_barrier_ev": 1.097, "hole_barrier_ev": 2.432, "percent_with_a_gap": 90.0}, "partly_crystallised": false, "strongest_bragg_peak_of_the_cations": 0.372, "mean_atom_of_the_channel_faces": {"bonds_to_insulator_anions": 2.0, "bonds_to_insulator_cations": 0.312, "bonds_along_the_face": 0.0, "share_with_under_four_bonds": 0.0}, "largest_force_left_ev_angstrom": 0.07, "quench_ps": 14.7, "structure_from_learned_potential": {"lattice_angstrom": [[10.88, 0.0, 0.0], [0.0, 10.88, 0.0], [0.0, 0.0, 31.733]], "sites_fractional": [["Si", 0.9922, 0.9799, 0.4232], ["Si", 0.2851, 0.277, 0.4352], ["Si", 0.0361, 0.5402, 0.4409], ["Si", 0.2529, 0.7375, 0.4331], ["Si", 0.5242, 0.0288, 0.4265], ["Si", 0.7248, 0.2421, 0.4187], ["Si", 0.4802, 0.4874, 0.4251], ["Si", 0.7752, 0.7669, 0.4321], ["Si", 0.1302, 0.3829, 0.3947], ["Si", 0.3737, 0.1315, 0.3871], ["Si", 0.1411, 0.8728, 0.3853], ["Si", 0.3713, 0.6267, 0.3842], ["Si", 0.6182, 0.3841, 0.38], ["Si", 0.8769, 0.1259, 0.384], ["Si", 0.6301, 0.8748, 0.3882], ["Si", 0.8821, 0.6202, 0.3912], ["Si", 0.0073, 0.2588, 0.346], ["Si", 0.2544, 0.0047, 0.343], ["Si", 0.0028, 0.7484, 0.3449], ["Si", 0.2463, 0.4974, 0.3439], ["Si", 0.497, 0.2488, 0.3414], ["Si", 0.7498, 0.9982, 0.3425], ["Si", 0.5018, 0.7525, 0.344], ["Si", 0.757, 0.5054, 0.3434], ["Si", 0.125, 0.125, 0.3], ["Si", 0.375, 0.375, 0.3], ["Si", 0.125, 0.625, 0.3], ["Si", 0.375, 0.875, 0.3], ["Si", 0.625, 0.125, 0.3], ["Si", 0.875, 0.375, 0.3], ["Si", 0.625, 0.625, 0.3], ["Si", 0.875, 0.875, 0.3], ["Si", 0.0, 0.0, 0.2571], ["Si", 0.25, 0.25, 0.2571], ["Si", 0.0, 0.5, 0.2571], ["Si", 0.25, 0.75, 0.2571], ["Si", 0.5, 0.0, 0.2571], ["Si", 0.75, 0.25, 0.2571], ["Si", 0.5, 0.5, 0.2571], ["Si", 0.75, 0.75, 0.2571], ["Si", 0.125, 0.375, 0.2143], ["Si", 0.375, 0.125, 0.2143], ["Si", 0.125, 0.875, 0.2143], ["Si", 0.375, 0.625, 0.2143], ["Si", 0.625, 0.375, 0.2143], ["Si", 0.875, 0.125, 0.2143], ["Si", 0.625, 0.875, 0.2143], ["Si", 0.875, 0.625, 0.2143], ["Si", 0.0, 0.25, 0.1714], ["Si", 0.25, 0.0, 0.1714], ["Si", 0.0, 0.75, 0.1714], ["Si", 0.25, 0.5, 0.1714], ["Si", 0.5, 0.25, 0.1714], ["Si", 0.75, 0.0, 0.1714], ["Si", 0.5, 0.75, 0.1714], ["Si", 0.75, 0.5, 0.1714], ["Si", 0.125, 0.125, 0.1286], ["Si", 0.375, 0.375, 0.1286], ["Si", 0.125, 0.625, 0.1286], ["Si", 0.375, 0.875, 0.1286], ["Si", 0.625, 0.125, 0.1286], ["Si", 0.875, 0.375, 0.1286], ["Si", 0.625, 0.625, 0.1286], ["Si", 0.875, 0.875, 0.1286], ["Si", 0.0012, 0.9962, 0.0847], ["Si", 0.2397, 0.26, 0.087], ["Si", 0.994, 0.4995, 0.0822], ["Si", 0.2519, 0.749, 0.0847], ["Si", 0.4989, 0.9961, 0.0864], ["Si", 0.7532, 0.2501, 0.0857], ["Si", 0.498, 0.4987, 0.0864], ["Si", 0.7487, 0.7484, 0.0838], ["Si", 0.1125, 0.3658, 0.0381], ["Si", 0.3711, 0.1345, 0.0504], ["Si", 0.1287, 0.8732, 0.0403], ["Si", 0.3705, 0.6145, 0.0423], ["Si", 0.626, 0.3771, 0.0443], ["Si", 0.8698, 0.1177, 0.0426], ["Si", 0.6123, 0.8624, 0.0412], ["Si", 0.8669, 0.6246, 0.0367], ["Si", 0.0065, 0.212, 0.9941], ["Si", 0.2471, 0.0266, 0.0053], ["Si", 0.0183, 0.7323, 0.9962], ["Si", 0.229, 0.5073, 0.9977], ["Si", 0.5119, 0.2332, 0.0069], ["Si", 0.7187, 0.0107, 0.0037], ["Si", 0.5079, 0.7149, 0.9964], ["Si", 0.7185, 0.5087, 0.9949], ["Mg", 0.4979, 0.082, 0.9396], ["Hf", 0.9223, 0.3555, 0.7315], ["O", 0.2434, 0.1471, 0.6319], ["O", 0.4346, 0.9891, 0.6317], ["N", 0.9576, 0.221, 0.9425], ["N", 0.6962, 0.705, 0.8385], ["N", 0.9302, 0.4915, 0.6809], ["Mg", 0.2754, 0.6993, 0.8438], ["Mg", 0.3772, 0.3624, 0.5129], ["Mg", 0.5327, 0.7268, 0.4801], ["O", 0.1905, 0.1272, 0.71], ["O", 0.9384, 0.1781, 0.7576], ["Mg", 0.3447, 0.5412, 0.6942], ["O", 0.9448, 0.2716, 0.8542], ["O", 0.5646, 0.3051, 0.5241], ["Hf", 0.3066, 0.797, 0.7539], ["Hf", 0.798, 0.8696, 0.8313], ["N", 0.5242, 0.7644, 0.6418], ["O", 0.3384, 0.0021, 0.9656], ["Mg", 0.6634, 0.4215, 0.4875], ["Mg", 0.8644, 0.8599, 0.6228], ["Hf", 0.5694, 0.8872, 0.5938], ["O", 0.9771, 0.5227, 0.893], ["O", 0.7316, 0.9641, 0.6052], ["O", 0.0016, 0.494, 0.489], ["Mg", 0.8334, 0.1049, 0.7133], ["Hf", 0.1272, 0.85, 0.5889], ["O", 0.2749, 0.4056, 0.6625], ["O", 0.218, 0.718, 0.9002], ["O", 0.4742, 0.3989, 0.8802], ["O", 0.9982, 0.003, 0.6004], ["Hf", 0.1882, 0.4887, 0.7768], ["Mg", 0.287, 0.2878, 0.7158], ["Hf", 0.9001, 0.1575, 0.4847], ["N", 0.6148, 0.9465, 0.8094], ["O", 0.6295, 0.1391, 0.4399], ["O", 0.2832, 0.7578, 0.5913], ["O", 0.9607, 0.7678, 0.8443], ["Mg", 0.0942, 0.4055, 0.6616], ["O", 0.4237, 0.9278, 0.7268], ["Hf", 0.0831, 0.0877, 0.6554], ["N", 0.0164, 0.7482, 0.632], ["Mg", 0.0931, 0.0715, 0.7576], ["N", 0.2318, 0.4129, 0.831], ["N", 0.0341, 0.0235, 0.4731], ["Hf", 0.8885, 0.3721, 0.9033], ["Mg", 0.8487, 0.6033, 0.7265], ["O", 0.818, 0.0229, 0.864], ["O", 0.4911, 0.9929, 0.4743], ["O", 0.5113, 0.5087, 0.6001], ["O", 0.5258, 0.5289, 0.6927], ["O", 0.569, 0.4497, 0.8036], ["O", 0.4564, 0.176, 0.7118], ["Mg", 0.3701, 0.6161, 0.9195], ["Hf", 0.9168, 0.5827, 0.6239], ["O", 0.6117, 0.6105, 0.9803], ["O", 0.2521, 0.0056, 0.5511], ["Mg", 0.124, 0.2691, 0.8442], ["Mg", 0.395, 0.9071, 0.518], ["O", 0.7018, 0.198, 0.8087], ["N", 0.0235, 0.4662, 0.5912], ["O", 0.1503, 0.1094, 0.8142], ["Hf", 0.5391, 0.054, 0.7537], ["Mg", 0.3446, 0.8068, 0.647], ["O", 0.2452, 0.2017, 0.8887], ["O", 0.7879, 0.3042, 0.4617], ["N", 0.1257, 0.6681, 0.4552], ["O", 0.7239, 0.7169, 0.6987], ["Mg", 0.8276, 0.8645, 0.725], ["O", 0.7391, 0.4333, 0.8699], ["O", 0.1096, 0.3762, 0.7332], ["Mg", 0.3237, 0.8744, 0.9226], ["O", 0.3489, 0.783, 0.4703], ["O", 0.475, 0.7063, 0.7697], ["Mg", 0.9226, 0.409, 0.5391], ["Hf", 0.4097, 0.3539, 0.8176], ["Mg", 0.338, 0.0512, 0.6821], ["O", 0.5065, 0.0315, 0.5544], ["Mg", 0.5904, 0.541, 0.8578], ["O", 0.0629, 0.7681, 0.5382], ["O", 0.7699, 0.9698, 0.9591], ["N", 0.437, 0.1614, 0.816], ["O", 0.4672, 0.2676, 0.9582], ["Hf", 0.6445, 0.3669, 0.5803], ["O", 0.963, 0.7363, 0.7328], ["O", 0.4438, 0.6588, 0.8637], ["O", 0.9978, 0.2459, 0.6612], ["O", 0.1757, 0.9646, 0.8933], ["O", 0.749, 0.4225, 0.9534], ["Mg", 0.1236, 0.1167, 0.9233], ["O", 0.7874, 0.256, 0.5903], ["Mg", 0.7336, 0.3752, 0.8089], ["Mg", 0.4042, 0.6372, 0.5681], ["N", 0.3533, 0.4377, 0.7556], ["O", 0.435, 0.7544, 0.9536], ["O", 0.1159, 0.6138, 0.9911], ["Mg", 0.8361, 0.0881, 0.5781], ["O", 0.9989, 0.7641, 0.9472], ["O", 0.7245, 0.7345, 0.479], ["O", 0.5601, 0.5529, 0.4631], ["Mg", 0.5201, 0.534, 0.7535], ["Mg", 0.8766, 0.141, 0.8158], ["Hf", 0.3703, 0.1155, 0.5877], ["O", 0.6028, 0.1127, 0.9931], ["Mg", 0.5966, 0.1175, 0.5086], ["O", 0.255, 0.2262, 0.4826], ["Mg", 0.8118, 0.0949, 0.9204], ["O", 0.1487, 0.8951, 0.7498], ["O", 0.9526, 0.9694, 0.6889], ["O", 0.776, 0.0832, 0.5187], ["O", 0.6462, 0.169, 0.9052], ["O", 0.1884, 0.6758, 0.791], ["O", 0.3232, 0.2902, 0.5692], ["N", 0.8635, 0.4741, 0.776], ["O", 0.1328, 0.1168, 0.9859], ["O", 0.7711, 0.7021, 0.6018], ["N", 0.5327, 0.7651, 0.5437], ["Hf", 0.0888, 0.7954, 0.6901], ["Mg", 0.7082, 0.6694, 0.5422], ["Mg", 0.1525, 0.1158, 0.5132], ["Mg", 0.8649, 0.5958, 0.844], ["O", 0.4501, 0.998, 0.8868], ["Mg", 0.1118, 0.5893, 0.9267], ["Mg", 0.604, 0.1958, 0.6741], ["O", 0.7463, 0.4834, 0.5375], ["Mg", 0.1366, 0.6084, 0.5186], ["O", 0.2836, 0.5185, 0.5384], ["Mg", 0.0633, 0.8228, 0.8941], ["Mg", 0.1818, 0.3998, 0.5702], ["Hf", 0.5299, 0.7823, 0.8236], ["Mg", 0.6081, 0.3404, 0.9186], ["Mg", 0.4002, 0.3745, 0.6212], ["Mg", 0.5838, 0.8457, 0.6956], ["O", 0.194, 0.9195, 0.6545], ["O", 0.8863, 0.926, 0.7811], ["Mg", 0.8467, 0.3309, 0.6436], ["O", 0.8943, 0.8638, 0.4397], ["O", 0.7661, 0.2647, 0.6953], ["N", 0.6756, 0.0036, 0.7157], ["Mg", 0.026, 0.8255, 0.4836], ["N", 0.2661, 0.4823, 0.9469], ["O", 0.5305, 0.2512, 0.6193], ["O", 0.0029, 0.2364, 0.526], ["Hf", 0.6247, 0.6112, 0.6488], ["Mg", 0.0335, 0.7959, 0.7864], ["N", 0.3918, 0.3828, 0.4482], ["Hf", 0.2946, 0.0487, 0.8473], ["O", 0.7419, 0.4725, 0.6252], ["Mg", 0.3352, 0.3372, 0.9172], ["Hf", 0.5951, 0.0991, 0.8478], ["N", 0.2578, 0.7065, 0.6997], ["O", 0.336, 0.8687, 0.8201]]}, "structure_after_r2scan": {"lattice_angstrom": [[10.88, 0.0, 0.0], [0.0, 10.88, 0.0], [0.0, 0.0, 31.733]], "sites_fractional": [["Si", 0.9897, 0.986, 0.4242], ["Si", 0.2829, 0.2805, 0.4328], ["Si", 0.0363, 0.5444, 0.4411], ["Si", 0.2524, 0.7422, 0.4334], ["Si", 0.5257, 0.0327, 0.4273], ["Si", 0.7283, 0.2444, 0.4196], ["Si", 0.4798, 0.4918, 0.4251], ["Si", 0.7738, 0.7724, 0.4321], ["Si", 0.1293, 0.3878, 0.3941], ["Si", 0.3746, 0.1328, 0.3873], ["Si", 0.1393, 0.8782, 0.3862], ["Si", 0.3709, 0.6306, 0.3843], ["Si", 0.6206, 0.3866, 0.381], ["Si", 0.8773, 0.1297, 0.3837], ["Si", 0.629, 0.8786, 0.3883], ["Si", 0.8815, 0.624, 0.3921], ["Si", 0.0086, 0.2612, 0.3453], ["Si", 0.2553, 0.0056, 0.3428], ["Si", 0.0039, 0.7501, 0.3451], ["Si", 0.248, 0.4996, 0.3435], ["Si", 0.499, 0.2504, 0.3417], ["Si", 0.7503, 0.9995, 0.3424], ["Si", 0.5022, 0.7538, 0.3437], ["Si", 0.7586, 0.5069, 0.3434], ["Si", 0.125, 0.125, 0.3], ["Si", 0.375, 0.375, 0.3], ["Si", 0.125, 0.625, 0.3], ["Si", 0.375, 0.875, 0.3], ["Si", 0.625, 0.125, 0.3], ["Si", 0.875, 0.375, 0.3], ["Si", 0.625, 0.625, 0.3], ["Si", 0.875, 0.875, 0.3], ["Si", 0.0, 0.0, 0.2571], ["Si", 0.25, 0.25, 0.2571], ["Si", 0.0, 0.5, 0.2571], ["Si", 0.25, 0.75, 0.2571], ["Si", 0.5, 0.0, 0.2571], ["Si", 0.75, 0.25, 0.2571], ["Si", 0.5, 0.5, 0.2571], ["Si", 0.75, 0.75, 0.2571], ["Si", 0.125, 0.375, 0.2143], ["Si", 0.375, 0.125, 0.2143], ["Si", 0.125, 0.875, 0.2143], ["Si", 0.375, 0.625, 0.2143], ["Si", 0.625, 0.375, 0.2143], ["Si", 0.875, 0.125, 0.2143], ["Si", 0.625, 0.875, 0.2143], ["Si", 0.875, 0.625, 0.2143], ["Si", 0.0, 0.25, 0.1714], ["Si", 0.25, 0.0, 0.1714], ["Si", 0.0, 0.75, 0.1714], ["Si", 0.25, 0.5, 0.1714], ["Si", 0.5, 0.25, 0.1714], ["Si", 0.75, 0.0, 0.1714], ["Si", 0.5, 0.75, 0.1714], ["Si", 0.75, 0.5, 0.1714], ["Si", 0.125, 0.125, 0.1286], ["Si", 0.375, 0.375, 0.1286], ["Si", 0.125, 0.625, 0.1286], ["Si", 0.375, 0.875, 0.1286], ["Si", 0.625, 0.125, 0.1286], ["Si", 0.875, 0.375, 0.1286], ["Si", 0.625, 0.625, 0.1286], ["Si", 0.875, 0.875, 0.1286], ["Si", 0.0019, 0.9958, 0.0845], ["Si", 0.2408, 0.2584, 0.0869], ["Si", 0.9957, 0.4982, 0.082], ["Si", 0.2523, 0.7484, 0.0846], ["Si", 0.4997, 0.9952, 0.0862], ["Si", 0.754, 0.2493, 0.0857], ["Si", 0.4985, 0.4985, 0.0861], ["Si", 0.7492, 0.7469, 0.0835], ["Si", 0.1146, 0.3646, 0.0375], ["Si", 0.372, 0.1332, 0.0501], ["Si", 0.1292, 0.8721, 0.0398], ["Si", 0.3705, 0.6141, 0.0418], ["Si", 0.6272, 0.3762, 0.0441], ["Si", 0.8711, 0.1175, 0.0423], ["Si", 0.6121, 0.8608, 0.0408], ["Si", 0.8688, 0.6234, 0.0363], ["Si", 0.0081, 0.2101, 0.9933], ["Si", 0.2481, 0.0252, 0.0049], ["Si", 0.0206, 0.7294, 0.9955], ["Si", 0.2308, 0.506, 0.9971], ["Si", 0.5131, 0.2322, 0.0066], ["Si", 0.7198, 0.0091, 0.004], ["Si", 0.5089, 0.7123, 0.9957], ["Si", 0.7208, 0.5066, 0.9947], ["Mg", 0.4985, 0.0808, 0.9401], ["Hf", 0.928, 0.3546, 0.7309], ["O", 0.2435, 0.154, 0.6312], ["O", 0.4293, 0.9895, 0.6319], ["N", 0.9584, 0.219, 0.9416], ["N", 0.7033, 0.6968, 0.8344], ["N", 0.9371, 0.4907, 0.6796], ["Mg", 0.2803, 0.7048, 0.8426], ["Mg", 0.3762, 0.3627, 0.5104], ["Mg", 0.5324, 0.7323, 0.4806], ["O", 0.1958, 0.1297, 0.7091], ["O", 0.9349, 0.1737, 0.7535], ["Mg", 0.346, 0.5424, 0.693], ["O", 0.94, 0.2618, 0.8516], ["O", 0.5621, 0.308, 0.5233], ["Hf", 0.311, 0.8091, 0.7526], ["Hf", 0.8026, 0.865, 0.8332], ["N", 0.5247, 0.7679, 0.6463], ["O", 0.3387, 0.9982, 0.9651], ["Mg", 0.661, 0.4254, 0.4872], ["Mg", 0.8694, 0.8691, 0.6276], ["Hf", 0.5693, 0.8905, 0.5972], ["O", 0.9807, 0.5126, 0.8904], ["O", 0.7342, 0.9628, 0.6061], ["O", 0.0026, 0.4962, 0.4895], ["Mg", 0.824, 0.1109, 0.7064], ["Hf", 0.1277, 0.8526, 0.5887], ["O", 0.27, 0.4095, 0.6617], ["O", 0.2221, 0.7135, 0.8991], ["O", 0.4727, 0.404, 0.8802], ["O", 0.0001, 0.0067, 0.5997], ["Hf", 0.19, 0.4927, 0.7767], ["Mg", 0.2795, 0.296, 0.7155], ["Hf", 0.9097, 0.1679, 0.487], ["N", 0.6206, 0.9407, 0.8116], ["O", 0.6313, 0.1423, 0.4404], ["O", 0.2817, 0.757, 0.5916], ["O", 0.9657, 0.7612, 0.8439], ["Mg", 0.0919, 0.401, 0.6519], ["O", 0.4273, 0.9443, 0.7297], ["Hf", 0.0888, 0.088, 0.655], ["N", 0.0166, 0.7481, 0.6317], ["Mg", 0.0945, 0.0752, 0.7559], ["N", 0.2325, 0.4128, 0.8301], ["N", 0.0349, 0.0279, 0.4739], ["Hf", 0.8879, 0.3655, 0.9008], ["Mg", 0.8536, 0.6012, 0.7265], ["O", 0.8141, 0.0217, 0.8644], ["O", 0.4939, 0.9965, 0.4754], ["O", 0.5047, 0.5159, 0.5972], ["O", 0.5335, 0.4973, 0.6898], ["O", 0.5728, 0.4464, 0.8013], ["O", 0.467, 0.1939, 0.714], ["Mg", 0.3764, 0.6089, 0.9168], ["Hf", 0.9176, 0.5836, 0.6236], ["O", 0.6132, 0.6077, 0.9805], ["O", 0.2581, 0.0048, 0.5515], ["Mg", 0.122, 0.2674, 0.8421], ["Mg", 0.3997, 0.9113, 0.5199], ["O", 0.6919, 0.1841, 0.8008], ["N", 0.0208, 0.4661, 0.5893], ["O", 0.1546, 0.109, 0.8122], ["Hf", 0.5621, 0.0717, 0.7538], ["Mg", 0.3447, 0.8129, 0.647], ["O", 0.2428, 0.2008, 0.8879], ["O", 0.7912, 0.3072, 0.4627], ["N", 0.1257, 0.6712, 0.4553], ["O", 0.7184, 0.6982, 0.7008], ["Mg", 0.8368, 0.8734, 0.7285], ["O", 0.7352, 0.42, 0.8686], ["O", 0.1125, 0.3689, 0.7373], ["Mg", 0.3271, 0.8706, 0.9218], ["O", 0.3485, 0.7868, 0.4707], ["O", 0.4896, 0.7152, 0.7615], ["Mg", 0.9099, 0.4214, 0.5387], ["Hf", 0.4109, 0.3568, 0.8176], ["Mg", 0.355, 0.064, 0.6846], ["O", 0.5133, 0.0376, 0.5564], ["Mg", 0.5976, 0.5391, 0.8552], ["O", 0.061, 0.7706, 0.5382], ["O", 0.7693, 0.9683, 0.959], ["N", 0.4379, 0.1651, 0.8183], ["O", 0.4681, 0.2653, 0.9577], ["Hf", 0.6351, 0.3719, 0.5805], ["O", 0.9629, 0.7388, 0.7338], ["O", 0.4486, 0.6571, 0.8602], ["O", 0.9903, 0.2416, 0.661], ["O", 0.1778, 0.961, 0.8924], ["O", 0.7517, 0.4235, 0.9524], ["Mg", 0.1231, 0.113, 0.9218], ["O", 0.7786, 0.2588, 0.5896], ["Mg", 0.7345, 0.3641, 0.807], ["Mg", 0.4001, 0.6402, 0.566], ["N", 0.3547, 0.4465, 0.7549], ["O", 0.4387, 0.7491, 0.952], ["O", 0.1167, 0.6105, 0.9898], ["Mg", 0.8336, 0.0904, 0.5798], ["O", 0.0008, 0.7616, 0.9463], ["O", 0.723, 0.74, 0.479], ["O", 0.5543, 0.5565, 0.4646], ["Mg", 0.5258, 0.5348, 0.7513], ["Mg", 0.8726, 0.1261, 0.8111], ["Hf", 0.3755, 0.1223, 0.5888], ["O", 0.604, 0.1116, 0.9933], ["Mg", 0.6024, 0.1202, 0.5097], ["O", 0.2483, 0.2308, 0.48], ["Mg", 0.8125, 0.0938, 0.9206], ["O", 0.1496, 0.8987, 0.748], ["O", 0.9499, 0.9671, 0.6863], ["O", 0.7848, 0.0915, 0.5195], ["O", 0.6486, 0.1697, 0.9051], ["O", 0.1934, 0.6806, 0.7902], ["O", 0.3075, 0.2833, 0.5637], ["N", 0.8692, 0.4714, 0.7765], ["O", 0.1339, 0.1146, 0.9848], ["O", 0.7658, 0.7011, 0.6045], ["N", 0.5315, 0.7722, 0.5452], ["Hf", 0.0906, 0.7938, 0.6897], ["Mg", 0.7035, 0.6762, 0.5437], ["Mg", 0.1634, 0.1119, 0.5129], ["Mg", 0.8737, 0.5881, 0.8378], ["O", 0.4524, 0.9997, 0.887], ["Mg", 0.1144, 0.5833, 0.9249], ["Mg", 0.5764, 0.3062, 0.6809], ["O", 0.7391, 0.4915, 0.5374], ["Mg", 0.1362, 0.6118, 0.5198], ["O", 0.2781, 0.5125, 0.5376], ["Mg", 0.0674, 0.818, 0.8934], ["Mg", 0.1526, 0.3738, 0.554], ["Hf", 0.5384, 0.7759, 0.8192], ["Mg", 0.6094, 0.3418, 0.917], ["Mg", 0.3729, 0.3906, 0.6118], ["Mg", 0.5806, 0.8333, 0.7054], ["O", 0.1895, 0.9194, 0.653], ["O", 0.8967, 0.9316, 0.7852], ["Mg", 0.841, 0.3313, 0.6431], ["O", 0.8929, 0.8691, 0.44], ["O", 0.7572, 0.2794, 0.6966], ["N", 0.6873, 0.9879, 0.7203], ["Mg", 0.0265, 0.8281, 0.4835], ["N", 0.269, 0.4804, 0.9465], ["O", 0.5111, 0.2698, 0.6187], ["O", 0.0151, 0.2496, 0.5277], ["Hf", 0.6278, 0.6162, 0.6496], ["Mg", 0.0399, 0.7991, 0.7866], ["N", 0.3896, 0.3852, 0.446], ["Hf", 0.2965, 0.05, 0.8463], ["O", 0.7358, 0.4707, 0.6258], ["Mg", 0.3353, 0.3338, 0.917], ["Hf", 0.5937, 0.0925, 0.8491], ["N", 0.2624, 0.7117, 0.6994], ["O", 0.3415, 0.8685, 0.8188]]}, "definitions": "The barrier for holes is the channel's valence edge less the insulator's, and that for electrons is the insulator's conduction edge less the channel's. By our own rule, the glass's valence edge passes over one filled level for every 20 anions, which in oxides usually puts it 0.2 to 0.7 eV under the highest, and with nitrogen can put it further. Its conduction edge passes over up to as many empty levels that are spread over fewer than ten atoms.", "run_times": ["r²SCAN and HSE06 on the channel's crystal in our DFT code (8 atoms): 26 s on 16 vCPUs (Intel Xeon).", "melt, quench and vibrations of the glass with PET-MAD, 6 runs (124 atoms): 1,098 to 3,305 s each on 4 vCPUs (AMD EPYC, Intel Xeon).", "r²SCAN relaxation of the glass in our DFT code, 6 runs (124 atoms): 151 to 532 s each on 16 vCPUs (AMD EPYC, Intel Xeon).", "levels of the glass in our DFT code, once with HSE06 and twice with dielectric-dependent PBE0, 6 runs (124 atoms): 414 to 1,135 s each on 16 vCPUs (AMD EPYC, Intel Xeon).", "melt and quench of the insulator on the channel with PET-MAD, 10 runs (240 atoms): 863 to 1,317 s each on 16 vCPUs (AMD EPYC, Intel Xeon).", "r²SCAN relaxation of the stack in our DFT code, 10 runs (240 atoms): 145 to 435 s each on 16 vCPUs (AMD EPYC, Intel Xeon)."]}